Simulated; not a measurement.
{"formula": "FeRhAs", "space_group": "P2_1/m", "property": "electric field gradients and quadrupole couplings", "method": {"name": "r²SCAN", "program": "dft", "known_error": "In our tests on 74 crystals, none a known magnet or with a U, 83 quadrupole couplings lay typically 10% from the measured ones, but small ones can be far off, and in four salts with nearly degenerate d orbitals Fe's Mössbauer splittings were mostly 1.6 to 3 times too large."}, "notes": ["The gradients are for atoms at rest. Vzz is the tensor's principal value of largest size. A coupling is the size of eQVzz/h, for the isotope's tabulated quadrupole moment Q (Stone, IAEA, INDC(NDS)-0833, 2021).", "The gradients are those of the magnetic state, whose order, uneven filling of the orbitals or slight distortion can give a site a gradient or an asymmetry that the structure's symmetry forbids. Where it makes a site's atoms differ, the largest is given. An NQR line leaves out the hyperfine field of that order, which would split it.", "The remaining notes are on the crystal's structure and ground state.", "r²SCAN puts the magnetic metals Cr, Fe and Co too low in energy beside many of their compounds, so one that has been made can seem unstable, most of all where that element is among its competing phases.", "In square sheets of Fe in tetrahedra, r²SCAN gives moments that are too large, and often a gap. Real crystals with such sheets are mostly metals, with smaller moments or, as in FeSe and LiFeAs, no magnetic order.", "r²SCAN can give a metal moments that are too large, or that the real one lacks, and can choose the wrong order."], "caution": "Some of these results are doubtful; see the notes after them.", "structure": {"cell": {"a": 3.625, "b": 3.555, "c": 6.409, "beta": 92.28}, "sites": [["Fe", "2e", 0.2228, 0.25, 0.0085], ["Rh", "2e", 0.7591, 0.25, 0.6371], ["As", "2e", 0.7349, 0.25, 0.2644]], "relaxed_in": "r²SCAN", "starting_structure": "a guess, made by putting other elements into another crystal's structure, and relaxing or resizing it with learned potentials"}, "values": {"sites": {"Fe": {"Vzz_1e21_V_per_m2": -3.43, "asymmetry": 0.82}, "Rh": {"Vzz_1e21_V_per_m2": -2.2, "asymmetry": 0.42}, "As": {"Vzz_1e21_V_per_m2": -5.88, "asymmetry": 0.28, "Vzz_axis": "towards a neighbouring Rh", "isotope": "75As", "quadrupole_coupling_size_MHz": 44.2, "highest_NQR_line_MHz": 22.4}}}, "ground_state": {"method": "r²SCAN", "program": "dft", "energy_above_hull_meV_per_atom": 141, "magnetic_order": "antiferromagnetic"}, "notes_on_the_results": {"notes": ["By Löwdin's projections, As's p orbital along the axis of Vzz holds 1.28 electrons, and the two across it 1.22 each on average. These counts move charge from anions to cations, so they compare only between sites with like neighbours, and to about 0.03 electron. In our tests an imbalance of under 0.2 electron followed the gradient poorly.", "At Fe and Rh, a coarser mesh of k-points may change the gradient by up to a quarter, or by 0.04 × 10²¹ V/m² where it is small.", "Where the asymmetry is near 1, Vzz's sign and axis say little.", "The remaining notes are on the crystal's structure and ground state.", "The crystal's relaxation began in space group P4/nmm with 6 atoms in the primitive cell, and didn't keep that symmetry.", "Learned potentials relaxed some other structures of this formula and put them higher, and DFT didn't calculate them, so one may still be lower.", "Against the structure on which the magnetic orders were first compared, the lowest one's relaxation strains the crystal by up to 2.7% and shifts atoms by up to 0.11 Å."]}, "run_times": {"this_property": ["r²SCAN single point with electric field gradients, 2 runs (12 atoms, spin-polarised): 46 s (540 k-points) and 66 s (1,120 k-points) on 16 vCPUs (AMD EPYC).", "r²SCAN single point (12 atoms, 540 k-points, spin-polarised): 54 s on 16 vCPUs (AMD EPYC).", "Together these used 44 vCPU-minutes."]}}